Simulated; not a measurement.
{"formula": "Rb2RuCl4F2", "space_group": "C2/m", "property": "band gap and magnetic moments under pressure", "method": {"name": "r²SCAN+rVV10, from cells of slightly less and more volume with the shape and atoms relaxed, at 0 K", "program": "dft", "known_error": "In our tests of r²SCAN on nine mostly stiff crystals without moments, the gap's dE/d ln V was on average 1.0 eV from the measured one and its dE/dP 7 meV per GPa, though a soft crystal's error per GPa can be many times that, and those tests say nothing of a magnet's slopes."}, "notes": ["The remaining notes are on the crystal's structure and ground state.", "Without a U, the gap in r²SCAN+rVV10 of a compound with moments on an open d shell can be several times too narrow.", "r²SCAN+rVV10 can choose the wrong magnetic order, or give one to a crystal that really has none."], "caution": "Some of these results are doubtful; see the notes after them.", "values": {"gap_slope_with_pressure_meV_per_GPa": -51.9, "gap_slope_with_log_volume_eV": 0.82, "least_direct_gap_slope_with_log_volume_eV": 0.77, "log_moment_slope_with_log_volume": 0.04, "hydrostatic_bulk_modulus_GPa": 15.9}, "structure": {"cell": {"a": 9.077, "b": 9.842, "c": 6.664, "beta": 132.64}, "sites": [["Rb", "4g", 0, 0.2161, 0], ["Ru", "2c", 0, 0, 0.5], ["Cl", "4h", 0, 0.239, 0.5], ["Cl", "4i", 0.2808, 0, 0.9714], ["F", "4i", 0.1638, 0, 0.419]], "relaxed_in": "r²SCAN+rVV10", "starting_structure": "a calculated one, made by putting other elements into a structure from the Materials Project or the Crystallography Open Database and relaxing it with the learned potential PET-OMat"}, "ground_state": {"method": "r²SCAN+rVV10", "program": "dft", "energy_above_hull_meV_per_atom": 8, "band_gap_eV": 0.81, "magnetic_order": "antiferromagnetic"}, "notes_on_the_results": {"notes": ["With 2% less and more volume (steps of 0.02 in ln V), and the shape and atoms relaxed, in the same magnetic order, the pressure changes by +0.34 and −0.30 GPa, which is a bulk modulus of 15.9 GPa. Each 1% of volume changes a by 0.38%, b by 0.30% and c by 0.23%, and the angles too.", "The r²SCAN+rVV10 gap changes by −17 meV when squeezed and by +16 meV when stretched, so dE/d ln V is 0.82 eV and dE/dP is −51.9 meV per GPa.", "The least direct gap changes by −16 meV when squeezed and by +15 meV when stretched, so its dE/d ln V is 0.77 eV and its dE/dP is −48.4 meV per GPa.", "The integral of the spin density's size, which is 0.25 μB per atom, changes by −0.09% when squeezed and by +0.09% when stretched, so d ln m/d ln V is 0.04.", "A slope of under 1 eV in the volume is within the method's error, so even its sign is unsure.", "The remaining notes are on the crystal's structure and ground state.", "The ground state leaves out spin–orbit coupling, which is strong on Ru, and can change or remove the moments, and with them the order and any gap."]}, "run_times": {"this_property": ["r²SCAN+rVV10 relaxation in a fixed cell, 9 runs (18 atoms, 96 k-points, spin-polarised): from 26 s (1 step) to 83 s (3 steps) on 16 vCPUs (Intel Xeon), summing to 7.5 min.", "r²SCAN+rVV10 single point with band energies, 3 runs (18 atoms, 96 k-points, bands at 51 k-points, spin-polarised): 34 to 40 s each on 16 vCPUs (Intel Xeon), summing to 1.8 min.", "Together these used 2.5 vCPU-hours."]}}